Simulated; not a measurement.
{"formula": "Sr2CuAuP2", "space_group": "P-6m2", "property": "band gap", "method": {"name": "HSE06, without phonons or spin–orbit coupling, but for the values that name the coupling", "program": "dft", "known_error": "In our tests on 80 compounds of Cu or Ag, HSE06 missed the measured gap by 0.35 eV on average, and was usually too narrow."}, "notes": ["The change that spin–orbit coupling makes to the gap is from HSE06 made self-consistent with it."], "caution": "Some of these results are doubtful; see the notes after them.", "values": {"band_gap_eV": 0.06, "gap_type": "indirect", "valence_top_at": "Γ", "conduction_bottom_at": "M", "least_direct_gap_eV": 0.35, "least_direct_gap_at": "Γ", "band_gap_with_spin_orbit_eV": 0.0}, "structure": {"cell": {"a": 4.235, "c": 8.511}, "sites": [["Sr", "2g", 0, 0, 0.2459], ["Cu", "1c", "1/3", "2/3", 0], ["Au", "1f", "2/3", "1/3", 0.5], ["P", "1d", "1/3", "2/3", 0.5], ["P", "1e", "2/3", "1/3", 0]], "relaxed_in": "r²SCAN", "starting_structure": "a calculated one from the Open Quantum Materials Database"}, "ground_state": {"method": "r²SCAN", "program": "dft", "energy_above_hull_meV_per_atom": 21, "band_gap_eV": 0.0, "band_gap_with_spin_orbit_eV": 0.0, "magnetic_order": "none"}, "notes_on_the_results": {"notes": ["With the coupling, any gap is under 0.05 eV."]}, "run_times": {"this_property": ["HSE06 single point with band energies, 2 runs (6 atoms, 196 k-points): 25 s (bands at 5 k-points) and 34 s (bands at 3 k-points) on 16 vCPUs (AMD EPYC).", "HSE06+SOC single point with band energies (6 atoms, 196 k-points, bands at 1 k-point): 2.0 min on 16 vCPUs (AMD EPYC).", "Together these used 49 vCPU-minutes."]}}